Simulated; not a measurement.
{"formula": "Ca3Pb", "space_group": "Pm-3m", "property": "Bader charges", "method": {"name": "r²SCAN, with Bader's analysis of the density", "program": "our DFT code", "known_error": "In our tests on over 100 crystals, our DFT code's and VASP's mean charges of an element differed by 0.01 e in the median, and by about 0.3 e at most, in perchlorates, where our DFT code's match a calculation with all the electrons."}, "notes": ["A Bader charge is not an oxidation state: in a salt it's usually smaller, and in an alloy it also counts how the atoms share the space.", "Our own script averages the atoms' charges, and gives any maximum of the density on a bond between two like atoms of a non-metal or metalloid to those atoms.", "Electrons between the atoms, as in an electride, count as an atom's unless the density has a maximum there.", "The values leave out spin–orbit coupling."], "caution": "The crystal's structure or ground state is in some doubt; see the notes after the results.", "values": {"mean_charges_e": {"Ca": 1.16, "Pb": -2.59}, "mean_basin_volumes_Å3": {"Ca": 18.3, "Pb": 61.6}, "electrons_outside_the_atoms_per_formula_unit": 0.9}, "structure": {"cell": {"a": 5.04}, "sites": [["Ca", "3c", 0, 0.5, 0.5], ["Pb", "1a", 0, 0, 0]], "relaxed_in": "r²SCAN", "starting_structure": "a calculated one from the Materials Project"}, "ground_state": {"method": "r²SCAN", "program": "our DFT code", "energy_above_hull_meV_per_atom": 53, "magnetic_order": "none"}, "notes_on_the_results": {"notes": ["The density has maxima away from the nuclei, whose 0.90 electrons per formula unit belong to no atom.", "The basins leave out 9% of the cell, where the density is under 0.001 electrons per bohr³ or belongs to no atom.", "The remaining notes are on the crystal's structure and ground state.", "Only estimates put some other structures of this formula higher, so one may still be lower. They rest partly on a stored DFT result in our DFT code's r²SCAN+rVV10, shifted by a fit to the scale of our DFT code's r²SCAN, and partly on a structure that a learned potential relaxed, and DFT didn't.", "The ground state's bands, in r²SCAN, touch or overlap only slightly, and that functional can close a real gap.", "Spin–orbit coupling takes the ground state's density of states at the Fermi level from 0.07 to 0.02 per eV per atom."]}, "run_times": {"this_property": ["Our DFT code, r²SCAN single point with Bader charges (4 atoms, 500 k-points): 5 s on 4 vCPUs (AMD EPYC)."]}}